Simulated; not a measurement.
{"formula": "Sc2Fe17C2", "space_group": "C2/m", "property": "orbital make-up of the electronic states", "method": {"name": "r²SCAN, with Löwdin's projections of the states", "program": "our DFT code", "known_error": "In our tests on 61 crystals, our DFT code and VASP agreed within 0.05 eV on a centre and 1 point on a share nine times in ten, but another choice of orbitals often changes a share by 10 to 60% of itself, and typically moves a centre by 0.1 eV, or by 0.3 for an early metal's d and 0.7 for a metal's p."}, "notes": ["Our DFT code projects the states on free atoms' orbitals, made orthogonal by Löwdin's method, and our own script averages over energy, so counts and shares are approximate.", "A shell's centre is the mean energy of the middle 80% of its filled states, over all its element's atoms, and its marks are the means around their 10% and 90% points. Its count includes its share of the bonds, so a formally empty shell has one too.", "Energies are from the Fermi level, and states are counted down to −12 eV, or −17 for Sc 3d and C 2p. A shell may have gaps between its marks, so its centre is a mean and needn't be a level. Weight in a distant band can pull a mark far out, and the centre too.", "Densities of states are of both spins, and are converged to about 5%, except beside narrow peaks and in dips. Those at the Fermi level are averaged over about 0.1 eV, so beside a steep edge they take in its tail.", "The rest of the states lies in shells that aren't named, such as most elements' outer s, or in no orbital, as between the atoms. Most metals' empty p shells aren't projected on, so their neighbours' counts and shares take in part of that weight.", "The d shell of Sc is wide enough to take in part of the neighbours' states, so its weight in the filled states and at the Fermi level can be too high.", "The remaining notes are on the crystal's structure and ground state.", "r²SCAN puts the magnetic metals Cr, Fe and Co too low in energy beside many of their compounds, so one that has been made can seem unstable, most of all where that element is among its competing phases.", "r²SCAN can give a metal moments that are too large, or that the real one lacks, and can choose the wrong order."], "structure": {"cell": {"a": 9.651, "b": 8.445, "c": 6.478, "beta": 98.93}, "sites": [["Sc", "4i", 0.3344, 0, 0.1603], ["Fe", "2a", 0, 0, 0], ["Fe", "4f", 0.25, 0.25, 0.5], ["Fe", "4h", 0, 0.3004, 0.5], ["Fe", "4i", 0.0975, 0, 0.4033], ["Fe", "4i", 0.3471, 0, 0.6486], ["Fe", "8j", 0.0967, 0.249, 0.1558], ["Fe", "8j", 0.1401, 0.1444, 0.7799], ["C", "4e", 0.25, 0.25, 0]], "relaxed_in": "r²SCAN", "starting_structure": "a guess, made by putting other elements into a known structure and scaling its cell"}, "values": {"filled_shells": {"Sc 3d": {"electrons_per_atom": 1.8, "centre_eV": -2.12, "lower_mark_eV": -5.7, "upper_mark_eV": -0.4}, "Fe 3d": {"electrons_per_atom": 6.7, "centre_eV": -2.61, "lower_mark_eV": -4.7, "upper_mark_eV": -0.9}, "C 2p": {"electrons_per_atom": 3.5, "centre_eV": -4.65, "lower_mark_eV": -6.3, "upper_mark_eV": -1.4}}, "states_at_the_fermi_level_per_eV_per_atom": 0.41, "mean_states_per_eV_per_atom_in_ranges_from_the_fermi_level": {"−1.5 to 0 eV": 1.06, "−0.3 to 0 eV": 0.53, "0 to 0.3 eV": 0.48, "0 to 1.5 eV": 0.7}, "shares_at_the_fermi_level_percent": {"Fe 3d": 62, "C 2p": 11, "Sc 3d": 10, "the rest": 17}, "states_at_the_fermi_level_per_eV_per_atom_of_its_element": {"Sc 3d": 0.43, "Fe 3d": 0.32, "C 2p": 0.45}}, "ground_state": {"method": "r²SCAN", "program": "our DFT code", "energy_above_hull_meV_per_atom": 90, "magnetic_order": "ferromagnetic"}, "notes_on_the_results": {"notes": ["Within 1.5 eV of the Fermi level the density of states, per eV and atom and averaged over about 0.1 eV, is highest (1.68) at −1.30 eV. Within 1.5 eV of the Fermi level it is lowest (0.41) at +0.05 eV."]}, "run_times": {"this_property": ["Our DFT code, r²SCAN single point with density of states (21 atoms, 6×6×6 k-mesh, 11×11×11 k-mesh for the density of states, spin-polarised): 14 min on 16 vCPUs (Intel Xeon)."]}}